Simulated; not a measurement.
{"material": "amorphous SiO₂/largely crystalline HfO₂ with an oxide layer of 75% Te and 25% Ga", "family": "dipole layers between amorphous silica and largely crystalline hafnia", "design": {"dopant": "Ga", "codopant": "Te", "share": 75}, "added_cations_1e14_per_cm2": {"Ga": 1.81, "Te": 5.44}, "method": "Learned potentials made this structure. NEP89 quenched the two films, and PET-MAD relaxed them, and then, with every mass set to 25 u, melted the middle of the stack at 5000 K, held it at 3200 K for 4.5 ps, cooled it to 1400 K in 9 ps and then to 100 K, and relaxed it. r²SCAN at 500 eV (PAW, Γ point, dipole correction) then relaxed it for up to 12 steps, towards 0.12 eV/Å. Atoms tagged 0 stayed where the potentials put them, and those tagged 2 moved as one body. The undoped stacks' and crystalline oxides' values were calculated beforehand in the DFT code, with the same PAW files. A threshold shift is the vacuum step of a blank, which is the same stack with a layer of HfO₂, less this stack's.", "check_against_measurements": "This method missed its check: for six elements, differences between mean shifts were 0.32 V off, where 0.25 was allowed and predicting no change gives 0.44. That supports a large change's direction, and not its size. The other quantities are unchecked. No measured shift was compared for Ga. No measured shift was compared for Te.", "limits": "There is no silicon channel, gate metal or fixed charge, and the layer was put at the interface by hand. The potentials have no explicit long-range electrostatics. PET-MAD's energies favour large dipoles more than r²SCAN's do, so it probably exaggerates differences between layers. The slab's free faces can set its gap. The melt's height is fixed by an assumed volume for each oxide, which the added thickness mostly repeats.", "note": "This is one small glass. Its step scatters from glass to glass by 0.6 to 1.2 V, depending on the layer, so only the mean of many is a prediction. A state's shares are as the DFT code divides it among the atoms, and another division would give other shares.", "zero_of_the_shifts": "The blank only adds HfO₂ to HfO₂, which should shift nothing, yet its vacuum step lies 0.26 ± 0.05 V from that of the stack with no layer, for an unknown cause. So the zero of these shifts is unsure by about that much, and those from the blank were mostly more negative than the measured ones.", "threshold_shift_of_all_cells_V": {"mean": -0.64, "standard_error": 0.068, "cells": 127, "mean_from_the_stack_with_no_layer": -0.374}, "r2SCAN": {"vacuum_step_hafnia_less_silica_eV": -0.907, "slab_gap_eV": 3.441, "highest_filled_state_shares": {"Si": 0.0, "O": 0.94, "Hf": 0.04, "Te": 0.01, "Ga": 0.0}, "lowest_empty_state_shares": {"Si": 0.01, "O": 0.44, "Hf": 0.02, "Te": 0.52, "Ga": 0.01}, "threshold_shift_V": -0.946, "largest_force_left_eV_per_angstrom": 0.064, "dopants": {"Ga": {"effective_coordination_number": 4.43, "oxygen_bond_angstrom": 1.894, "share_of_its_oxygens_on_Si": 0.22, "share_of_its_oxygens_on_Hf": 0.56}, "Te": {"effective_coordination_number": 3.38, "oxygen_bond_angstrom": 1.929, "share_of_its_oxygens_on_Si": 0.17, "share_of_its_oxygens_on_Hf": 0.56}}, "Si_O_Si_bridges": 44, "oxygens_on_one_Si": 8, "O_O_bonds": 0}, "structure_from_the_learned_potentials": {"cell_angstrom": [10.5, 10.5, 30.0], "elements": "Si Si Si O O O O O Si O O O O O O O O O Si O Si O O O Si O O O O O Si O Si O O Si Si O Si Si Si O O O Si O O O Si O O Si O Si Si O O O O O O O O Si O O O Si Si O Si Si Hf O O Hf Hf O Hf O O O O O O Hf O Hf O Hf Hf O O Hf Hf O O O O Hf O O Hf O O O O Hf Hf Hf O Hf O O O O O Hf O O O O O Hf O Hf Hf O Hf O O O Hf O Hf O O O O O Hf O O O Te O Te O Ga O O O Te O Te O O O Te O O O O Te O Ga O", "tags": "10100011001001011011010010101011010110001111011001101101000110010101100012212221222112122222121212221112112111221111212111212122111122222121112111111111111111111111111", "positions_angstrom": [[4.744, 8.692, 11.307], [5.356, 6.507, 6.056], [5.254, 2.449, 9.304], [4.18, 5.397, 5.895], [1.628, 4.806, 5.823], [1.114, 8.47, 7.99], [4.77, 4.077, 9.527], [4.834, 4.127, 15.648], [8.049, 5.33, 6.268], [6.78, 2.412, 8.72], [5.784, 5.624, 13.283], [6.089, 2.103, 6.204], [2.906, 4.525, 8.119], [7.969, 9.3, 14.993], [0.042, 10.028, 6.191], [8.52, 3.304, 11.777], [0.353, 9.441, 15.177], [6.75, 5.894, 5.462], [3.55, 5.304, 9.315], [5.761, 9.874, 11.713], [1.043, 8.726, 6.398], [5.431, 7.903, 10.052], [2.514, 9.02, 5.838], [9.442, 9.755, 8.524], [0.821, 1.795, 9.627], [4.476, 9.098, 7.742], [3.324, 9.219, 10.788], [7.927, 3.803, 6.776], [1.629, 10.274, 12.57], [8.487, 1.21, 6.973], [9.064, 4.748, 11.306], [2.029, 0.814, 10.081], [0.017, 8.71, 9.148], [0.151, 4.989, 11.595], [3.513, 2.834, 6.182], [2.663, 0.386, 13.644], [9.423, 1.954, 12.052], [0.571, 7.324, 5.737], [4.574, 1.642, 6.555], [4.758, 7.742, 8.576], [1.274, 2.979, 13.938], [10.076, 1.586, 10.617], [5.304, 1.815, 10.807], [3.916, 0.87, 12.782], [0.358, 5.767, 6.176], [1.378, 3.278, 9.998], [0.69, 9.114, 10.53], [5.62, 6.753, 7.638], [9.351, 6.058, 8.702], [2.72, 5.342, 10.723], [8.872, 4.899, 9.713], [4.083, 9.208, 6.161], [2.089, 1.663, 14.402], [1.574, 4.293, 11.257], [9.804, 0.37, 7.395], [9.681, 7.381, 9.532], [4.896, 7.964, 5.436], [0.142, 5.61, 7.797], [4.504, 1.344, 8.16], [8.727, 0.602, 12.495], [1.212, 3.84, 15.282], [0.369, 1.413, 8.1], [4.37, 0.25, 5.737], [1.197, 4.533, 16.8], [9.456, 5.36, 5.441], [10.146, 5.031, 16.833], [3.315, 7.041, 8.742], [1.935, 9.994, 11.004], [5.41, 0.911, 12.165], [8.207, 6.273, 7.588], [3.06, 4.377, 6.496], [7.349, 2.369, 7.184], [6.235, 7.748, 19.099], [9.844, 5.209, 24.507], [6.347, 8.016, 24.563], [8.019, 10.114, 20.464], [1.098, 9.167, 24.132], [9.846, 10.459, 24.508], [8.095, 3.917, 24.136], [4.555, 1.314, 19.099], [1.096, 7.697, 22.741], [1.094, 5.173, 22.549], [2.845, 5.21, 24.503], [6.318, 9.026, 20.811], [9.756, 1.156, 20.779], [2.846, 1.334, 23.033], [9.941, 3.759, 20.438], [8.098, 9.166, 24.136], [6.343, 2.767, 24.564], [6.345, 1.33, 23.038], [1.095, 3.917, 24.131], [8.093, 2.446, 22.75], [6.326, 6.329, 20.699], [2.847, 6.584, 23.033], [6.284, 2.376, 19.148], [4.604, 10.423, 22.55], [6.396, 6.482, 17.334], [2.847, 8.02, 24.558], [4.601, 5.174, 22.551], [4.596, 3.917, 24.133], [2.81, 1.042, 20.898], [2.82, 6.256, 20.97], [1.22, 10.166, 20.396], [8.097, 7.696, 22.747], [4.491, 7.809, 12.651], [9.823, 6.305, 20.938], [8.095, 5.17, 22.553], [4.528, 5.558, 17.055], [9.923, 7.647, 19.245], [2.752, 2.251, 18.976], [4.598, 7.698, 22.745], [9.844, 1.331, 23.036], [4.947, 9.134, 18.691], [8.077, 5.99, 14.838], [1.208, 0.995, 18.892], [4.196, 6.602, 18.902], [8.095, 10.421, 22.553], [8.498, 6.097, 16.832], [6.345, 5.207, 24.51], [4.438, 6.92, 15.346], [1.35, 3.687, 18.223], [1.099, 6.322, 19.06], [1.094, 10.423, 22.549], [8.072, 4.94, 20.438], [9.849, 8.019, 24.559], [4.635, 10.224, 20.395], [4.6, 9.167, 24.134], [1.094, 2.446, 22.742], [1.148, 4.925, 20.43], [6.391, 1.083, 20.866], [6.326, 1.321, 13.424], [9.881, 9.119, 20.655], [6.347, 6.581, 23.037], [4.596, 2.448, 22.744], [9.845, 6.582, 23.035], [6.346, 10.457, 24.512], [2.847, 10.46, 24.502], [6.269, 3.817, 20.647], [2.844, 2.77, 24.557], [3.253, 2.219, 16.993], [4.567, 5.03, 20.374], [1.18, 8.737, 18.852], [9.846, 2.769, 24.56], [2.032, 7.364, 14.075], [1.961, 8.446, 15.592], [8.039, 8.702, 18.947], [4.769, 2.238, 15.894], [8.004, 1.001, 18.904], [7.844, 0.508, 14.054], [8.233, 5.944, 12.025], [3.074, 9.811, 14.812], [8.048, 3.519, 18.882], [3.881, 6.281, 13.686], [8.907, 1.107, 15.474], [9.241, 9.903, 16.294], [6.218, 2.13, 17.064], [4.836, 4.079, 18.539], [2.856, 3.771, 20.397], [7.258, 6.804, 13.395], [9.534, 7.721, 17.021], [10.418, 2.488, 13.23], [2.955, 9.007, 20.588], [8.439, 6.135, 18.88], [9.597, 2.255, 19.109], [2.484, 5.54, 16.759], [2.598, 7.522, 19.491], [2.098, 3.706, 12.69]]}, "structure_after_r2SCAN": {"cell_angstrom": [10.5, 10.5, 30.0], "elements": "Si Si Si O O O O O Si O O O O O O O O O Si O Si O O O Si O O O O O Si O Si O O Si Si O Si Si Si O O O Si O O O Si O O Si O Si Si O O O O O O O O Si O O O Si Si O Si Si Hf O O Hf Hf O Hf O O O O O O Hf O Hf O Hf Hf O O Hf Hf O O O O Hf O O Hf O O O O Hf Hf Hf O Hf O O O O O Hf O O O O O Hf O Hf Hf O Hf O O O Hf O Hf O O O O O Hf O O O Te O Te O Ga O O O Te O Te O O O Te O O O O Te O Ga O", "tags": "10100011001001011011010010101011010110001111011001101101000110010101100012212221222112122222121212221112112111221111212111212122111122222121112111111111111111111111111", "positions_angstrom": [[4.756, 8.788, 11.24], [5.356, 6.507, 6.056], [5.25, 2.479, 9.289], [4.18, 5.397, 5.895], [1.628, 4.806, 5.823], [1.114, 8.47, 7.99], [4.787, 4.113, 9.499], [4.75, 4.305, 15.436], [8.049, 5.33, 6.268], [6.78, 2.412, 8.72], [5.726, 5.73, 13.094], [6.089, 2.103, 6.204], [2.906, 4.525, 8.119], [7.973, 9.402, 14.962], [0.042, 10.028, 6.191], [8.49, 3.353, 11.777], [0.375, 9.489, 15.058], [6.75, 5.894, 5.462], [3.554, 5.316, 9.304], [5.787, 9.95, 11.661], [1.043, 8.726, 6.398], [5.448, 7.933, 10.035], [2.514, 9.02, 5.838], [9.442, 9.755, 8.524], [0.794, 1.84, 9.614], [4.476, 9.098, 7.742], [3.355, 9.313, 10.676], [7.927, 3.803, 6.776], [1.662, 10.279, 12.533], [8.487, 1.21, 6.973], [9.054, 4.78, 11.289], [2.003, 0.88, 10.089], [0.017, 8.71, 9.148], [0.141, 5.026, 11.586], [3.513, 2.834, 6.182], [2.674, 0.426, 13.603], [9.382, 1.988, 11.994], [0.571, 7.324, 5.737], [4.574, 1.642, 6.555], [4.758, 7.742, 8.576], [1.254, 3.004, 13.864], [10.016, 1.632, 10.551], [5.296, 1.883, 10.795], [3.923, 0.919, 12.742], [0.358, 5.767, 6.176], [1.338, 3.328, 9.962], [0.711, 9.131, 10.51], [5.62, 6.753, 7.638], [9.351, 6.058, 8.702], [2.713, 5.364, 10.697], [8.882, 4.883, 9.689], [4.083, 9.208, 6.161], [2.065, 1.697, 14.347], [1.559, 4.326, 11.226], [9.804, 0.37, 7.395], [9.685, 7.381, 9.529], [4.896, 7.964, 5.436], [0.142, 5.61, 7.797], [4.504, 1.344, 8.16], [8.672, 0.642, 12.422], [1.137, 3.905, 15.17], [0.369, 1.413, 8.1], [4.37, 0.25, 5.737], [1.117, 4.713, 16.619], [9.456, 5.36, 5.441], [10.06, 5.181, 16.64], [3.315, 7.041, 8.742], [1.949, 10.032, 10.965], [5.42, 0.975, 12.139], [8.207, 6.273, 7.588], [3.06, 4.377, 6.496], [7.349, 2.369, 7.184], [6.152, 7.975, 18.861], [9.74, 5.448, 24.266], [6.244, 8.255, 24.321], [7.921, 10.354, 20.222], [0.994, 9.406, 23.89], [9.742, 10.698, 24.267], [7.991, 4.155, 23.895], [4.471, 1.523, 18.874], [0.992, 7.936, 22.5], [0.99, 5.411, 22.308], [2.741, 5.448, 24.261], [6.228, 9.245, 20.566], [9.664, 1.404, 20.518], [2.742, 1.572, 22.791], [9.829, 3.985, 20.19], [7.994, 9.405, 23.894], [6.239, 3.005, 24.322], [6.241, 1.569, 22.796], [0.992, 4.156, 23.889], [7.99, 2.684, 22.508], [6.222, 6.556, 20.458], [2.743, 6.822, 22.791], [6.18, 2.605, 18.924], [4.5, 10.661, 22.309], [6.31, 6.64, 17.14], [2.743, 8.258, 24.317], [4.497, 5.412, 22.31], [4.492, 4.156, 23.892], [2.713, 1.275, 20.659], [2.72, 6.498, 20.726], [1.114, 10.412, 20.158], [7.993, 7.935, 22.505], [4.448, 7.936, 12.583], [9.733, 6.535, 20.703], [7.991, 5.408, 22.311], [4.454, 5.733, 16.86], [9.827, 7.868, 19.05], [2.675, 2.478, 18.78], [4.495, 7.936, 22.503], [9.74, 1.57, 22.794], [4.842, 9.342, 18.457], [7.977, 6.066, 14.686], [1.126, 1.234, 18.656], [4.089, 6.815, 18.662], [7.991, 10.659, 22.312], [8.418, 6.245, 16.661], [6.241, 5.446, 24.268], [4.411, 7.068, 15.167], [1.285, 3.934, 18.073], [0.999, 6.55, 18.821], [0.99, 10.661, 22.307], [7.959, 5.158, 20.218], [9.745, 8.257, 24.317], [4.537, 10.434, 20.16], [4.496, 9.406, 23.892], [0.99, 2.685, 22.5], [1.05, 5.148, 20.193], [6.298, 1.306, 20.624], [6.324, 1.401, 13.399], [9.777, 9.364, 20.419], [6.243, 6.819, 22.795], [4.493, 2.686, 22.502], [9.741, 6.82, 22.793], [6.242, 10.696, 24.27], [2.743, 10.698, 24.26], [6.168, 4.038, 20.435], [2.74, 3.008, 24.315], [3.184, 2.468, 16.801], [4.464, 5.259, 20.166], [1.074, 8.971, 18.624], [9.742, 3.007, 24.319], [2.005, 7.466, 13.931], [1.964, 8.493, 15.485], [7.945, 8.948, 18.69], [4.679, 2.43, 15.694], [7.917, 1.255, 18.677], [7.844, 0.587, 14.016], [8.23, 6.016, 11.941], [3.097, 9.865, 14.772], [7.937, 3.767, 18.631], [3.827, 6.387, 13.541], [8.99, 1.19, 15.353], [9.303, 9.991, 16.196], [6.136, 2.348, 16.837], [4.746, 4.275, 18.335], [2.772, 4.007, 20.202], [7.201, 6.884, 13.244], [9.479, 7.86, 16.821], [10.424, 2.494, 13.131], [2.85, 9.24, 20.352], [8.33, 6.377, 18.687], [9.492, 2.503, 18.849], [2.39, 5.732, 16.515], [2.497, 7.755, 19.251], [2.106, 3.723, 12.637]]}, "run_times": ["melt and quench of 2 cells with the learned potential PET-MAD, 64 runs (167 atoms): 2,304 to 5,700 s each on 4 vCPUs (AMD EPYC, Intel Xeon).", "r²SCAN relaxation, 128 runs (167 atoms): 124 to 1,288 s each on 16 vCPUs (AMD EPYC, Intel Xeon).", "HSE06 single point, 3 runs (167 atoms): 437 to 602 s each on 16 vCPUs (AMD EPYC)."]}